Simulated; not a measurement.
{"formula": "ThRhSb", "space_group": "F-43m", "property": "band gap", "method": {"name": "HSE06, without phonons or spin–orbit coupling, but for the values that name the coupling", "program": "dft"}, "notes": ["HSE06's band edges were sought on its k-mesh, at points where the ground state's bands lie at or near their edges, and where its own levels pointed to a narrower gap. So a place that symmetry doesn't fix is usually taken from those bands, and is only rough.", "The change that spin–orbit coupling makes to the gap is from HSE06 made self-consistent with it.", "Coordinates of k are in the reciprocal axes of the conventional cell."], "structure": {"cell": {"a": 6.679}, "sites": [["Th", "4a", 0, 0, 0], ["Rh", "4c", 0.25, 0.25, 0.25], ["Sb", "4b", 0.5, 0.5, 0.5]], "relaxed_in": "r²SCAN+rVV10", "starting_structure": "a calculated one from the Materials Project"}, "values": {"band_gap_eV": 1.19, "gap_type": "indirect", "valence_top_at": "Γ", "conduction_bottom_at": "near k = (0.5, 0, 0)", "least_direct_gap_eV": 1.66, "least_direct_gap_at": "Γ", "band_gap_with_spin_orbit_eV": 1.15, "least_direct_gap_with_spin_orbit_eV": 1.61}, "ground_state": {"method": "r²SCAN+rVV10", "program": "dft", "energy_above_hull_meV_per_atom": 0, "band_gap_eV": 0.9, "band_gap_with_spin_orbit_eV": 0.89, "magnetic_order": "none"}, "notes_on_the_results": {"on_the_method": {"known_error": "In our tests on 13 compounds of Ru, Rh or Os without moments, to which it gave under 2.3 eV, HSE06's gap was always wider than the measured one, by 0.35 eV on average."}}, "run_times": {"this_property": ["HSE06 single point with band energies (3 atoms, 6×6×6 k-mesh, bands at 3 k-points): 14 s on 16 vCPUs (AMD EPYC).", "HSE06 single point (3 atoms, 4×4×4 k-mesh): 6 s on 16 vCPUs (AMD EPYC).", "HSE06+SOC single point (3 atoms, 4×4×4 k-mesh): 17 s on 16 vCPUs (AMD EPYC).", "Together these used 9.9 vCPU-minutes."]}}